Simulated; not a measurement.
{"material": "β-Al₀.₇₅In₀.₅Ga₀.₇₅O₃/β-Al₀.₂₅In₀.₅Ga₁.₂₅O₃ on β-Al₀.₇₅In₀.₅Ga₀.₇₅O₃(010)", "family": "junctions of β-Ga₂O₃'s alloys", "design": {"substrate": "beta-Al0.75In0.5Ga0.75O3", "face": "010", "first": "beta-Al0.75In0.5Ga0.75O3", "second": "beta-Al0.25In0.5Ga1.25O3"}, "junction": "β-Al₀.₇₅In₀.₅Ga₀.₇₅O₃/β-Al₀.₂₅In₀.₅Ga₁.₂₅O₃ on β-Al₀.₇₅In₀.₅Ga₀.₇₅O₃(010)", "structure": "β-gallia", "substrate": "β-Al₀.₇₅In₀.₅Ga₀.₇₅O₃", "face": "(010)", "method": {"program": "dft", "version": "0.2.0 for most permittivities and relaxations of superlattices", "settings": "PAW at 520 eV. Each layer is relaxed in r²SCAN as a strained bulk crystal. Its band edges are those of a dielectric-dependent hybrid, which is PBE0 with its share of exact exchange set once to the inverse of the layer's electronic permittivity in r²SCAN. r²SCAN adds the shifts from a finer k-mesh and from spin–orbit coupling. The potentials at the atoms of an r²SCAN superlattice line up the two layers, whose middles are held while the interfaces relax, and the barriers are the mean of its two interfaces'."}, "check_against_measurements": {"summary": "The barrier for electrons was compared with 10 measured junctions of β-(Al,Ga)₂O₃ on β-Ga₂O₃ (Bhuiyan et al., 2020, 2021 and 2023; Wakabayashi et al., 2018), each a valence offset from photoemission plus measured gaps, with up to 52% Al, which was rounded to eighths. Its mean error was 0.07 eV in a value and 0.12 eV in a change between two junctions, but nine of the ten come from one laboratory and are uncertain by 0.15 to 0.2 eV, and four are on (100), which isn't offered here since its calculated value depends by up to 0.2 eV on where the alloy's cell is cut. The barrier for holes, on which the type of alignment rests, failed its check, and the face's effect, alloys with In or more Al, other substrates and the gaps are unchecked.", "properties": {"barrier for electrons": {"bar": "met", "least_change_taken_as_resolved": "0.2 eV"}}, "failed": {"barrier for holes": "an error in a change of 0.133 eV, against a bar of 0.06 and 0.125 for predicting no change"}}, "warnings": "An alloy is one small ordered cell, the interfaces are undoped, and the atoms don't vibrate. Whether a layer could be grown, or would relax its strain, separate or take another structure, is untested.", "definitions": "The barrier for electrons is the second layer's conduction edge less the first's, and that for holes is the first's valence edge less the second's. Of the four methods, the last is the result, and the only one that the check against measurements speaks of. The substrate only sets the lattice in the plane. Strain is positive under tension, against a lattice that in an alloy is interpolated linearly between calculated ones.", "barriers_from_the_first_layer_into_the_second_eV": {"r²SCAN": {"electrons": -0.26, "holes": 0.001}, "HSE06": {"electrons": -0.227, "holes": -0.009}, "dielectric-dependent hybrid": {"electrons": -0.279, "holes": -0.11}, "that hybrid with spin–orbit coupling": {"electrons": -0.279, "holes": -0.11}}, "calculated_alignment": "straddling (type I)", "layers": [{"material": "β-Al₀.₇₅In₀.₅Ga₀.₇₅O₃", "is_an_ordered_model_of_an_alloy": true, "strains_along_the_cell_vectors_in_the_plane_percent": [0.0, 0.0], "principal_strains_in_the_plane_percent": [-0.0, -0.0], "strain_along_the_growth_percent": 0.17, "mean_bonds_A": {"In–O": 2.14, "Al–O": 1.977, "Al–O in tetrahedra": 1.801, "Ga–O in tetrahedra": 1.841}, "electronic_permittivity_r2scan": 3.53, "share_of_exact_exchange": 0.283, "orbitals_of_the_edges_r2scan": {"valence": {"O 2p": 0.987, "Ga 3d": 0.006}, "conduction": {"O 2s": 0.272, "O 2p": 0.107, "In 5s": 0.233, "In 5p": 0.015, "Al 3s": 0.092, "Al 3p": 0.006, "Ga 4s": 0.269, "Ga 4p": 0.006}}, "gap_eV": {"r²SCAN": 2.837, "HSE06": 3.904, "dielectric-dependent hybrid": 4.951, "that hybrid with spin–orbit coupling": 4.952}, "structure_before_relaxing_A": {"symbols": ["O", "O", "O", "O", "O", "O", "O", "O", "O", "O", "O", "O", "In", "In", "Al", "Al", "Al", "Ga", "Ga", "Ga"], "cell": [[5.843, 0.0, 0.0], [-2.785182, 12.134466, 0.0], [0.0, 0.0, 3.084]], "positions": [[0.183175, 2.002187, 0.0], [2.807772, 2.099263, 0.0], [0.1202, 6.018695, 0.0], [2.937617, 6.115771, 0.0], [0.250045, 10.035203, 0.0], [2.874643, 10.132279, 0.0], [4.330208, 0.048538, 1.542], [1.642636, 3.96797, 1.542], [4.267234, 4.065046, 1.542], [-1.209416, 8.06942, 1.542], [1.415181, 8.166495, 1.542], [-1.272391, 12.085928, 1.542], [3.061336, 4.125718, 0.0], [-0.003518, 8.008747, 0.0], [1.389073, 1.941515, 1.542], [1.668745, 10.192951, 1.542], [4.394519, 1.092102, 0.0], [-1.336701, 11.042364, 0.0], [0.05589, 4.975131, 1.542], [3.001927, 7.159335, 1.542]]}, "structure_after_relaxing_A": {"symbols": ["O", "O", "O", "O", "O", "O", "O", "O", "O", "O", "O", "O", "In", "In", "Al", "Al", "Al", "Ga", "Ga", "Ga"], "cell": [[5.843, 0.0, 0.0], [-2.785182, 12.134466, 0.0], [0.0, 0.0, 3.089326]], "positions": [[0.156553, 1.780875, 0.0], [2.770455, 1.880979, 0.0], [0.160656, 5.903106, -0.0], [2.922515, 6.222724, 0.0], [0.339888, 10.239268, -0.0], [2.839329, 10.331054, 0.0], [4.353177, 0.104143, 1.544663], [1.488646, 3.723002, 1.544663], [4.35966, 3.972477, 1.544663], [-1.295361, 8.178951, 1.544663], [1.567561, 8.394303, 1.544663], [-1.289846, 12.094337, 1.544663], [2.984596, 4.045215, 0.0], [0.086758, 8.065407, -0.0], [1.306694, 1.776516, 1.544663], [1.713307, 10.384238, 1.544663], [4.373622, 1.010525, 0.0], [-1.327691, 11.105363, -0.0], [0.054679, 4.89508, 1.544663], [3.012977, 7.237094, 1.544663]]}}, {"material": "β-Al₀.₂₅In₀.₅Ga₁.₂₅O₃", "is_an_ordered_model_of_an_alloy": true, "strains_along_the_cell_vectors_in_the_plane_percent": [-0.8, -0.89], "principal_strains_in_the_plane_percent": [-0.93, -0.79], "strain_along_the_growth_percent": 0.62, "mean_bonds_A": {"In–O": 2.139, "Al–O": 1.971, "Ga–O": 2.02, "Ga–O in tetrahedra": 1.845}, "electronic_permittivity_r2scan": 3.73, "share_of_exact_exchange": 0.268, "orbitals_of_the_edges_r2scan": {"valence": {"O 2p": 0.985, "Ga 3d": 0.01}, "conduction": {"O 2s": 0.29, "O 2p": 0.056, "In 5s": 0.207, "In 5p": 0.006, "Al 3s": 0.041, "Ga 4s": 0.389, "Ga 4p": 0.01}}, "gap_eV": {"r²SCAN": 2.578, "HSE06": 3.668, "dielectric-dependent hybrid": 4.562, "that hybrid with spin–orbit coupling": 4.563}, "structure_before_relaxing_A": {"symbols": ["O", "O", "O", "O", "O", "O", "O", "O", "O", "O", "O", "O", "In", "In", "Al", "Ga", "Ga", "Ga", "Ga", "Ga"], "cell": [[5.843, 0.0, 0.0], [-2.785182, 12.134466, 0.0], [0.0, 0.0, 3.133128]], "positions": [[0.183175, 2.002187, 0.0], [2.807772, 2.099263, 0.0], [0.1202, 6.018695, 0.0], [2.937617, 6.115771, 0.0], [0.250045, 10.035203, 0.0], [2.874643, 10.132279, 0.0], [4.330208, 0.048538, 1.566564], [1.642636, 3.96797, 1.566564], [4.267234, 4.065046, 1.566564], [-1.209416, 8.06942, 1.566564], [1.415181, 8.166495, 1.566564], [-1.272391, 12.085928, 1.566564], [3.061336, 4.125718, 0.0], [-0.003518, 8.008747, 0.0], [1.389073, 1.941515, 1.566564], [1.668745, 10.192951, 1.566564], [4.394519, 1.092102, 0.0], [-1.336701, 11.042364, 0.0], [0.05589, 4.975131, 1.566564], [3.001927, 7.159335, 1.566564]]}, "structure_after_relaxing_A": {"symbols": ["O", "O", "O", "O", "O", "O", "O", "O", "O", "O", "O", "O", "In", "In", "Al", "Ga", "Ga", "Ga", "Ga", "Ga"], "cell": [[5.843, 0.0, 0.0], [-2.785182, 12.134466, 0.0], [0.0, 0.0, 3.13622]], "positions": [[0.217378, 1.861344, 0.0], [2.719958, 1.9288, -0.0], [0.133606, 5.873151, 0.0], [2.915766, 6.221392, -0.0], [0.307678, 10.206827, 0.0], [2.911812, 10.273881, 0.0], [4.357681, 0.102299, 1.56811], [1.50725, 3.760121, 1.56811], [4.347296, 3.957542, 1.56811], [-1.304415, 8.128676, 1.56811], [1.525313, 8.308009, 1.56811], [-1.296298, 12.124328, 1.56811], [2.985294, 4.080295, -0.0], [0.049976, 8.039832, 0.0], [1.335054, 1.820553, 1.56811], [1.736691, 10.336648, 1.56811], [4.388969, 1.076567, -0.0], [-1.304537, 11.149423, 0.0], [0.04341, 4.889831, 1.56811], [3.000293, 7.205137, 1.56811]]}}], "superlattice": {"thicknesses_A": {"β-Al₀.₂₅In₀.₅Ga₁.₂₅O₃": 11.0, "β-Al₀.₇₅In₀.₅Ga₀.₇₅O₃": 10.8}, "atoms_held": [2, 5, 9, 12, 16, 19, 22, 25, 29, 32, 36, 39, 44, 47, 50, 53, 58, 61, 64, 67, 71, 74, 78, 81, 85, 88, 93, 96, 100, 103, 107, 110, 113, 116, 121, 124, 127, 130, 135, 138], "structure_before_relaxing_A": {"symbols": ["O", "O", "O", "O", "O", "O", "O", "O", "O", "O", "O", "O", "O", "O", "O", "O", "O", "O", "O", "O", "O", "O", "O", "O", "O", "O", "O", "O", "O", "O", "O", "O", "O", "O", "O", "O", "O", "O", "O", "O", "O", "O", "In", "In", "In", "In", "In", "In", "In", "Al", "Al", "Al", "Ga", "Ga", "Ga", "Ga", "Ga", "Ga", "Ga", "Ga", "Ga", "Ga", "Ga", "Ga", "Ga", "Ga", "Ga", "Ga", "Ga", "Ga", "O", "O", "O", "O", "O", "O", "O", "O", "O", "O", "O", "O", "O", "O", "O", "O", "O", "O", "O", "O", "O", "O", "O", "O", "O", "O", "O", "O", "O", "O", "O", "O", "O", "O", "O", "O", "O", "O", "O", "O", "O", "O", "In", "In", "In", "In", "In", "In", "In", "Al", "Al", "Al", "Al", "Al", "Al", "Al", "Al", "Al", "Al", "Ga", "Ga", "Ga", "Ga", "Ga", "Ga", "Ga", "Ga", "Ga", "Ga", "Ga"], "cell": [[5.843, 0.0, 0.0], [-2.785182, 12.134466, 0.0], [0.0, 0.0, 21.789411]], "positions": [[0.217378, 1.861344, 0.0], [0.217378, 1.861344, 3.13622], [0.217378, 1.861344, 6.27244], [0.217378, 1.861344, 9.40866], [2.719958, 1.9288, 3.13622], [2.719958, 1.9288, 6.27244], [2.719958, 1.9288, 9.40866], [0.133606, 5.873151, 0.0], [0.133606, 5.873151, 3.13622], [0.133606, 5.873151, 6.27244], [0.133606, 5.873151, 9.40866], [2.915766, 6.221392, 3.13622], [2.915766, 6.221392, 6.27244], [2.915766, 6.221392, 9.40866], [0.307678, 10.206827, 0.0], [0.307678, 10.206827, 3.13622], [0.307678, 10.206827, 6.27244], [0.307678, 10.206827, 9.40866], [2.911812, 10.273881, 3.13622], [2.911812, 10.273881, 6.27244], [2.911812, 10.273881, 9.40866], [4.357681, 0.102299, 1.56811], [4.357681, 0.102299, 4.70433], [4.357681, 0.102299, 7.84055], [1.50725, 3.760121, 1.56811], [1.50725, 3.760121, 4.70433], [1.50725, 3.760121, 7.84055], [1.50725, 3.760121, 10.97677], [4.347296, 3.957542, 1.56811], [4.347296, 3.957542, 4.70433], [4.347296, 3.957542, 7.84055], [-1.304415, 8.128676, 1.56811], [-1.304415, 8.128676, 4.70433], [-1.304415, 8.128676, 7.84055], [-1.304415, 8.128676, 10.97677], [1.525313, 8.308009, 1.56811], [1.525313, 8.308009, 4.70433], [1.525313, 8.308009, 7.84055], [-1.296298, 12.124328, 1.56811], [-1.296298, 12.124328, 4.70433], [-1.296298, 12.124328, 7.84055], [-1.296298, 12.124328, 10.97677], [2.985294, 4.080295, 0.0], [2.985294, 4.080295, 3.13622], [2.985294, 4.080295, 6.27244], [2.985294, 4.080295, 9.40866], [0.049976, 8.039832, 3.13622], [0.049976, 8.039832, 6.27244], [0.049976, 8.039832, 9.40866], [1.335054, 1.820553, 1.56811], [1.335054, 1.820553, 4.70433], [1.335054, 1.820553, 7.84055], [1.736691, 10.336648, 1.56811], [1.736691, 10.336648, 4.70433], [1.736691, 10.336648, 7.84055], [1.736691, 10.336648, 10.97677], [4.388969, 1.076567, 0.0], [4.388969, 1.076567, 3.13622], [4.388969, 1.076567, 6.27244], [4.388969, 1.076567, 9.40866], [-1.304537, 11.149423, 3.13622], [-1.304537, 11.149423, 6.27244], [-1.304537, 11.149423, 9.40866], [0.04341, 4.889831, 1.56811], [0.04341, 4.889831, 4.70433], [0.04341, 4.889831, 7.84055], [3.000293, 7.205137, 1.56811], [3.000293, 7.205137, 4.70433], [3.000293, 7.205137, 7.84055], [3.000293, 7.205137, 10.97677], [0.156553, 1.780875, 12.521433], [0.156553, 1.780875, 15.610759], [0.156553, 1.780875, 18.700085], [2.770455, 1.880979, 12.521433], [2.770455, 1.880979, 15.610759], [2.770455, 1.880979, 18.700085], [2.770455, 1.880979, 0.0], [0.160656, 5.903106, 12.521433], [0.160656, 5.903106, 15.610759], [0.160656, 5.903106, 18.700085], [2.922515, 6.222724, 12.521433], [2.922515, 6.222724, 15.610759], [2.922515, 6.222724, 18.700085], [2.922515, 6.222724, 0.0], [0.339888, 10.239268, 12.521433], [0.339888, 10.239268, 15.610759], [0.339888, 10.239268, 18.700085], [2.839329, 10.331054, 12.521433], [2.839329, 10.331054, 15.610759], [2.839329, 10.331054, 18.700085], [2.839329, 10.331054, 0.0], [4.353177, 0.104143, 10.97677], [4.353177, 0.104143, 14.066096], [4.353177, 0.104143, 17.155422], [4.353177, 0.104143, 20.244748], [1.488646, 3.723002, 14.066096], [1.488646, 3.723002, 17.155422], [1.488646, 3.723002, 20.244748], [4.35966, 3.972477, 10.97677], [4.35966, 3.972477, 14.066096], [4.35966, 3.972477, 17.155422], [4.35966, 3.972477, 20.244748], [-1.295361, 8.178951, 14.066096], [-1.295361, 8.178951, 17.155422], [-1.295361, 8.178951, 20.244748], [1.567561, 8.394303, 10.97677], [1.567561, 8.394303, 14.066096], [1.567561, 8.394303, 17.155422], [1.567561, 8.394303, 20.244748], [-1.289846, 12.094337, 14.066096], [-1.289846, 12.094337, 17.155422], [-1.289846, 12.094337, 20.244748], [2.984596, 4.045215, 12.521433], [2.984596, 4.045215, 15.610759], [2.984596, 4.045215, 18.700085], [0.086758, 8.065407, 12.521433], [0.086758, 8.065407, 15.610759], [0.086758, 8.065407, 18.700085], [0.086758, 8.065407, 0.0], [1.306694, 1.776516, 10.97677], [1.306694, 1.776516, 14.066096], [1.306694, 1.776516, 17.155422], [1.306694, 1.776516, 20.244748], [1.713307, 10.384238, 14.066096], [1.713307, 10.384238, 17.155422], [1.713307, 10.384238, 20.244748], [4.373622, 1.010525, 12.521433], [4.373622, 1.010525, 15.610759], [4.373622, 1.010525, 18.700085], [-1.327691, 11.105363, 12.521433], [-1.327691, 11.105363, 15.610759], [-1.327691, 11.105363, 18.700085], [-1.327691, 11.105363, 0.0], [0.054679, 4.89508, 10.97677], [0.054679, 4.89508, 14.066096], [0.054679, 4.89508, 17.155422], [0.054679, 4.89508, 20.244748], [3.012977, 7.237094, 14.066096], [3.012977, 7.237094, 17.155422], [3.012977, 7.237094, 20.244748]]}, "structure_after_relaxing_A": {"symbols": ["O", "O", "O", "O", "O", "O", "O", "O", "O", "O", "O", "O", "O", "O", "O", "O", "O", "O", "O", "O", "O", "O", "O", "O", "O", "O", "O", "O", "O", "O", "O", "O", "O", "O", "O", "O", "O", "O", "O", "O", "O", "O", "In", "In", "In", "In", "In", "In", "In", "Al", "Al", "Al", "Ga", "Ga", "Ga", "Ga", "Ga", "Ga", "Ga", "Ga", "Ga", "Ga", "Ga", "Ga", "Ga", "Ga", "Ga", "Ga", "Ga", "Ga", "O", "O", "O", "O", "O", "O", "O", "O", "O", "O", "O", "O", "O", "O", "O", "O", "O", "O", "O", "O", "O", "O", "O", "O", "O", "O", "O", "O", "O", "O", "O", "O", "O", "O", "O", "O", "O", "O", "O", "O", "O", "O", "In", "In", "In", "In", "In", "In", "In", "Al", "Al", "Al", "Al", "Al", "Al", "Al", "Al", "Al", "Al", "Ga", "Ga", "Ga", "Ga", "Ga", "Ga", "Ga", "Ga", "Ga", "Ga", "Ga"], "cell": [[5.843, 0.0, 0.0], [-2.785182, 12.134466, 0.0], [0.0, 0.0, 21.789411]], "positions": [[0.206059, 1.841947, 0.006481], [0.216888, 1.854543, 3.135216], [0.217378, 1.861344, 6.27244], [0.216444, 1.845477, 9.409066], [2.718682, 1.923936, 3.137447], [2.719958, 1.9288, 6.27244], [2.71774, 1.91865, 9.399813], [0.145619, 5.890727, 0.025857], [0.138909, 5.883111, 3.144342], [0.133606, 5.873151, 6.27244], [0.145389, 5.881825, 9.394155], [2.921253, 6.221842, 3.137249], [2.915766, 6.221392, 6.27244], [2.925657, 6.217075, 9.398935], [0.323484, 10.224316, -0.055533], [0.311274, 10.208193, 3.136909], [0.307678, 10.206827, 6.27244], [0.315156, 10.215119, 9.411426], [2.913541, 10.272675, 3.133399], [2.911812, 10.273881, 6.27244], [2.908575, 10.285899, 9.412387], [4.351732, 0.095829, 1.563492], [4.357681, 0.102299, 4.70433], [4.357672, 0.104069, 7.845336], [1.500836, 3.755277, 1.575182], [1.50725, 3.760121, 4.70433], [1.503542, 3.756775, 7.8385], [1.499948, 3.740293, 10.97174], [4.348705, 3.965866, 1.580736], [4.347296, 3.957542, 4.70433], [4.348282, 3.955416, 7.835945], [-1.304119, 8.156655, 1.568909], [-1.304415, 8.128676, 4.70433], [-1.305207, 8.13857, 7.839309], [-1.302733, 8.157226, 10.964903], [1.536256, 8.322567, 1.572464], [1.525313, 8.308009, 4.70433], [1.529385, 8.311901, 7.83592], [-1.300777, 12.107141, 1.569451], [-1.296298, 12.124328, 4.70433], [-1.295412, 12.122004, 7.835142], [-1.293278, 12.103753, 10.967637], [2.980036, 4.073074, 0.020788], [2.982519, 4.07528, 3.140571], [2.985294, 4.080295, 6.27244], [2.980246, 4.06927, 9.398289], [0.052066, 8.048564, 3.138433], [0.049976, 8.039832, 6.27244], [0.057698, 8.048523, 9.400378], [1.331321, 1.806382, 1.565164], [1.335054, 1.820553, 4.70433], [1.334051, 1.81591, 7.84219], [1.7538, 10.341269, 1.554072], [1.736691, 10.336648, 4.70433], [1.736955, 10.341604, 7.839583], [1.746909, 10.356925, 10.985519], [4.379651, 1.046329, -0.023306], [4.387659, 1.07187, 3.131341], [4.388969, 1.076567, 6.27244], [4.385666, 1.065435, 9.426562], [-1.301537, 11.145595, 3.141825], [-1.304537, 11.149423, 6.27244], [-1.30151, 11.145528, 9.397125], [0.044953, 4.893795, 1.583383], [0.04341, 4.889831, 4.70433], [0.04192, 4.888545, 7.834782], [3.010127, 7.211602, 1.576754], [3.000293, 7.205137, 4.70433], [3.003148, 7.207314, 7.836498], [3.012589, 7.20926, 10.958477], [0.167397, 1.801044, 12.525922], [0.156553, 1.780875, 15.610759], [0.157944, 1.796536, 18.695523], [2.773878, 1.894029, 12.513489], [2.770455, 1.880979, 15.610759], [2.772048, 1.892417, 18.705286], [2.717571, 1.918767, 0.016586], [0.148639, 5.887803, 12.506717], [0.160656, 5.903106, 15.610759], [0.148521, 5.894633, 18.707213], [2.922356, 6.216429, 12.516693], [2.922515, 6.222724, 15.610759], [2.914219, 6.225455, 18.701845], [2.918114, 6.226866, 0.013522], [0.327766, 10.221095, 12.582321], [0.339888, 10.239268, 15.610759], [0.33733, 10.230966, 18.689947], [2.878501, 10.300487, 12.584192], [2.839329, 10.331054, 15.610759], [2.846602, 10.31639, 18.688517], [2.874936, 10.308302, -0.056996], [4.358265, 0.126257, 11.024753], [4.356839, 0.108456, 14.069946], [4.353177, 0.104143, 17.155422], [4.354594, 0.077514, 20.185063], [1.493726, 3.728255, 14.066508], [1.488646, 3.723002, 17.155422], [1.496299, 3.74375, 20.241376], [4.354534, 3.961496, 10.949104], [4.361668, 3.963937, 14.063307], [4.35966, 3.972477, 17.155422], [4.354256, 3.964784, 20.261898], [-1.294775, 8.157761, 14.069154], [-1.295361, 8.178951, 17.155422], [-1.295117, 8.153693, 20.244645], [1.540548, 8.321242, 10.959938], [1.560791, 8.380138, 14.066604], [1.567561, 8.394303, 17.155422], [1.55683, 8.380582, 20.247874], [-1.283395, 12.109689, 14.071407], [-1.289846, 12.094337, 17.155422], [-1.28988, 12.116003, 20.243311], [2.991478, 4.056246, 12.512448], [2.984596, 4.045215, 15.610759], [2.988082, 4.059163, 18.703209], [0.073327, 8.050638, 12.517077], [0.086758, 8.065407, 15.610759], [0.083587, 8.055499, 18.699574], [0.067359, 8.056119, 0.012507], [1.325032, 1.798506, 10.982832], [1.309462, 1.788585, 14.075227], [1.306694, 1.776516, 17.155422], [1.321955, 1.80022, 20.231487], [1.704167, 10.377252, 14.081976], [1.713307, 10.384238, 17.155422], [1.706635, 10.363616, 20.221204], [4.382857, 1.041874, 12.548787], [4.373622, 1.010525, 15.610759], [4.376585, 1.026694, 18.680939], [-1.312795, 11.121334, 12.526608], [-1.327691, 11.105363, 15.610759], [-1.327139, 11.106311, 18.705653], [-1.31407, 11.130185, 0.00407], [0.050034, 4.889489, 10.951755], [0.054246, 4.895397, 14.0623], [0.054679, 4.89508, 17.155422], [0.04796, 4.894589, 20.260554], [3.007594, 7.23281, 14.063224], [3.012977, 7.237094, 17.155422], [3.00471, 7.234799, 20.251426]]}}, "run_times": ["r²SCAN relaxation of a strained layer in the DFT code, 2 runs (20 atoms): 48 to 49 s each on 16 vCPUs (AMD EPYC).", "r²SCAN bands and permittivity of a strained layer in the DFT code, 2 runs (20 atoms): 87 to 193 s each on 16 vCPUs (AMD EPYC, Intel Xeon).", "r²SCAN, HSE06, dielectric-dependent hybrid and spin–orbit levels of a strained layer in the DFT code, 2 runs (20 atoms): 113 to 176 s each on 16 vCPUs (AMD EPYC, Intel Xeon).", "r²SCAN relaxation of the superlattice (140 atoms): 110 s on 16 vCPUs (AMD EPYC)."]}